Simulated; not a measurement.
{"formula": "Ca3Fe2Si3O12", "space_group": "Ia-3d", "property": "relaxed structure and ground state", "method": {"name": "LDA", "program": "dft", "in_general": "The crystal is relaxed with density functional theory in a plane-wave PAW code, using LDA, the local density approximation, with spin. DFT starts from a learned potential's guess (PET-MAD or PET-OMat) where that lies near the starting structure, and from the starting structure too where the guess goes far. A few collinear magnetic orders are tried wherever a moment survives, and the relaxation keeps the starting symmetry unless such an order lowers it. All this is at 0 K, for perfectly ordered crystals, without zero-point energy, spin–orbit coupling, a Hubbard U or long-range dispersion forces.", "caveats": ["Its PAW files were made for PBE, and in tests two programs' LDA formation energies typically differed by 0.01 eV per atom, and by 0.02 in oxides."]}, "structure": {"cell": {"a": 11.904}, "sites": [["Ca", "24c", 0.125, 0, 0.25], ["Fe", "16a", 0, 0, 0], ["Si", "24d", 0.375, 0, 0.25], ["O", "96h", 0.0388, 0.0503, 0.6551]], "relaxed_in": "LDA", "starting_structure": "a measured one from the Crystallography Open Database", "before_relaxation": {"space_group": "Ia-3d", "cell": {"a": 12.064}, "sites": [["Ca", "24c", 0.125, 0, 0.25], ["Fe", "16a", 0, 0, 0], ["Si", "24d", 0.375, 0, 0.25], ["O", "96h", 0.0393, 0.0486, 0.6554]]}}, "values": {"volume_Å3_per_atom": 10.54, "density_g_per_cm3": 4.0, "formation_energy_eV_per_atom": -2.87, "band_gap_eV": 0.64, "least_direct_gap_eV": 0.66, "magnetic_order": "antiferromagnetic", "net_spin_moment_μB_per_formula_unit": 0.0, "largest_atomic_spin_moment_μB": 3.74}, "measured": ["Measured at an unlisted temperature: a = 12.064 Å (Pilati et al., Acta Crystallographica B, 1996; COD 2101484). The relaxed volume is 3.9% smaller. In the measured cell, the relaxed fractional coordinates put every atom within 0.03 Å of its measured place."], "notes_on_the_results": {"notes": ["Relaxed Ca₃Fe₂Si₃O₁₂: space group Ia-3d, 80 atoms in the primitive cell, 10.54 Å³ per atom, 4.00 g/cm³", "Neighbours: Ca has 8 O (4 at 2.33 and 4 at 2.45 Å). Fe has 6 O at 2.00 Å [FeO₆ octahedron]. Si has 4 O at 1.64 Å [SiO₄ tetrahedron, angles 102 to 113°]. O has 1 Si at 1.64 Å, 1 Fe at 2.00 Å (Si–O–Fe 132°) and 2 Ca at 2.33 and 2.45 Å. The shortest Ca–Si distance is 2.98 Å, Ca–Fe 3.33 Å, Fe–Si 3.33 Å, Ca–Ca 3.64 Å and Si–Si 3.64 Å.", "Formation energy: −2.870 eV per atom, from fcc Ca (space group Fm-3m), hcp Fe (space group P6_3/mmc; LDA puts this form 160 meV per atom lower than bcc Fe), Si (space group Fd-3m) and O₂ molecules.", "Magnetism: antiferromagnetic, with no net moment. Spins are opposed in half of the Fe–Fe pairs at 5.15 Å and in all at 5.95 Å. The spins form (111) layers 1.7 Å apart, two up and two down. The moments within atomic spheres, whose radii are about 0.4 of each atom's shortest bond and so grow with it, are Fe ±3.74, O ±0.09 μB.", "This is the lowest state found from 16 collinear starts. On the structure relaxed from parallel spins, rougher runs with fewer k-points give the states these energies in meV per Fe, by the share of Fe–Fe pairs that are opposed: this order (half at 5.16 Å and all at 5.95 Å), −41; half at 5.16 Å and 2/3 at 5.95 Å, −33; 5/8 at 5.16 Å and half at 5.95 Å, −33; all at 5.16 Å and none at 5.95 Å, −32; parallel, 0. With each relaxed and with the full k-points, this state lies 42 meV per Fe below parallel spins. The list leaves out further states, from −31 up.", "Band gap (LDA): 0.64 eV, indirect. The least direct gap is 0.66 eV. That is in the zone of the magnetic cell, which is twice as large as the crystal's primitive cell and folds its bands."]}, "run_times": {"this_calculation": ["The learned potential PET-OMat, first guess at the structure, which DFT may not use (80 atoms): 8 s on 4 vCPUs (Intel Xeon).", "LDA single point, 22 runs: from 12 s (80 atoms, 3×3×3 k-mesh, spin-polarised, light settings) to 2.7 min (80 atoms, 4×4×4 k-mesh, spin-polarised) on 16 vCPUs, summing to 14 min.", "LDA single point (80 atoms, 3×3×3 k-mesh, light settings): 18 s on 4 vCPUs (AMD EPYC).", "LDA relaxation, 4 runs: from 14 s (80 atoms, 3×3×3 k-mesh, 6 steps) to 2.7 min (160 atoms, 3×3×3 k-mesh, spin-polarised, 6 steps) on 16 vCPUs, summing to 3.7 min.", "LDA single point with band energies, 2 runs (160 atoms, 32 k-points, spin-polarised): 5.8 min (bands at 26 k-points) and 10 min (bands at 17 k-points) on 16 vCPUs.", "Together these used 9.1 vCPU-hours."]}}